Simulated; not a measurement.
{"formula": "LuMn6Sn6", "space_group": "P6/mmm", "property": "altermagnetism and spin splitting", "method": {"name": "r²SCAN", "program": "dft", "known_error": "Its classing of a given order agreed with a second analysis for all 137 antiferromagnets in our tests, so it is as sure as the calculated order and structure."}, "notes": ["The values leave out spin–orbit coupling.", "The remaining notes are on the crystal's structure and ground state.", "r²SCAN puts grey tin, the reference for Sn, about 0.1 eV per atom too far below white tin, the metal (against the real difference in Mehl et al., arXiv:2010.07168). So a metal's formation energy can be about 0.1 eV too high for each Sn atom, as our fit to measured intermetallics also finds, with a wide scatter. That changes its energy above the hull only where elemental Sn is a competing phase.", "r²SCAN can give a metal moments that are too large, or that the real one lacks, and can choose the wrong order.", "r²SCAN's large moments on Mn made several metals' volumes over 5% too large in our tests."], "caution": "The crystal's structure or ground state is in some doubt; see the notes after the results.", "values": {"is_altermagnet": false, "largest_spin_moment_within_a_sphere_μB": 3.61, "best_other_order_less_best_altermagnet_meV_per_magnetic_atom": -90}, "measured": ["Measured: ordered moment 2.15 μB (for Mn, 2 K, neutron diffraction).", "Measured: ordered moment 2.15 μB (for Mn, roughly, at 2 K, by neutron diffraction).", "Measured: ordered moment 2.14 μB (for Mn, 2 K, neutron diffraction)."], "structure": {"cell": {"a": 5.612, "c": 9.073}, "sites": [["Lu", "1a", 0, 0, 0], ["Mn", "6i", 0.5, 0, 0.2467], ["Sn", "2c", "1/3", "2/3", 0], ["Sn", "2d", "1/3", "2/3", 0.5], ["Sn", "2e", 0, 0, 0.3365]], "relaxed_in": "r²SCAN", "starting_structure": "a calculated one from the Materials Project"}, "ground_state": {"method": "r²SCAN", "program": "dft", "energy_above_hull_meV_per_atom": 1, "magnetic_order": "antiferromagnetic"}, "notes_on_the_results": {"notes": ["In the calculated order, spins are opposed in 1/3 of the Mn–Mn pairs at 2.81 Å. The real crystal's pattern can be another.", "It isn't an altermagnet, since a translation takes one spin's atoms to the other's, which makes the two spins' bands the same at every k-point. Of the orders that were searched, the best altermagnet lies 90 meV per Mn higher. That compares the best order of each sort on the structure and k-points of the search's rougher runs, and so leaves out what each gains by relaxing.", "The remaining notes are on the crystal's structure and ground state.", "In its magnetic order, a distortion strains the crystal by up to 0.6% and shifts atoms by up to 0.03 Å, which is averaged out in the structure that is given."]}}